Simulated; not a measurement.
{"formula": "C6H13FO5", "space_group": "P2_1", "property": "electric field gradients and quadrupole couplings", "method": {"name": "r²SCAN+rVV10", "program": "dft", "known_error": "In our tests on 74 crystals, 83 quadrupole couplings of various elements lay typically 10% from the measured ones, and within 25% four times in five, though small ones can be far off."}, "notes": ["The gradients are for atoms at rest. Vzz is the tensor's principal value of largest size. A coupling is the size of eQVzz/h, for the isotope's tabulated quadrupole moment Q (Stone, IAEA, INDC(NDS)-0833, 2021). A site's number counts its element's sites in the structure's order.", "Our tests had no ²H. Where water or a CH₃, NH₃ or NH₄ group turns, a measured coupling is an average, and can be far smaller.", "The remaining notes are on the crystal's structure and ground state.", "In a crystal of molecules, the gap in r²SCAN+rVV10 was typically 35 to 45% narrower than by G₀W₀ in our tests."], "caution": "Some of these results are doubtful; see the notes after them.", "structure": {"cell": {"a": 4.695, "b": 8.439, "c": 9.722, "beta": 103.85}, "sites": [["C", "2a", 0.0328, 0, 0.4296], ["C", "2a", 0.1589, 0.0239, 0.3026], ["C", "2a", 0.1592, 0.9606, 0.6954], ["C", "2a", 0.2783, 0.9697, 0.5625], ["C", "2a", 0.2859, 0.9061, 0.9592], ["C", "2a", 0.4026, 0.9279, 0.8277], ["H", "2a", 0.0002, 0.863, 0.6824], ["H", "2a", 0.087, 0.6069, 0.5541], ["H", "2a", 0.1382, 0.5878, 0.2405], ["H", "2a", 0.0929, 0.2806, 0.6317], ["H", "2a", 0.1045, 0.8217, 0.9384], ["H", "2a", 0.2046, 0.0191, 0.9901], ["H", "2a", 0.2508, 0.9155, 0.2697], ["H", "2a", 0.3237, 0.1178, 0.3208], ["H", "2a", 0.3455, 0.4209, 0.8919], ["H", "2a", 0.4336, 0.0694, 0.575], ["H", "2a", 0.4283, 0.3434, 0.5028], ["H", "2a", 0.4698, 0.6515, 0.1284], ["H", "2a", 0.4844, 0.3192, 0.1897], ["O", "2a", 0.0176, 0.1069, 0.7085], ["O", "2a", 0.1771, 0.375, 0.5968], ["O", "2a", 0.3815, 0.5505, 0.1479], ["O", "2a", 0.4228, 0.8247, 0.5515], ["O", "2a", 0.495, 0.3419, 0.9268], ["F", "2a", 0.0704, 0.5725, 0.8137]], "relaxed_in": "r²SCAN+rVV10", "starting_structure": "a measured one from the Crystallography Open Database"}, "values": {"sites": {"C1": {"Vzz_1e21_V_per_m2": 3.85, "asymmetry": 0.27}, "C2": {"Vzz_1e21_V_per_m2": 6.3, "asymmetry": 0.1}, "C3": {"Vzz_1e21_V_per_m2": 3.55, "asymmetry": 0.17}, "C4": {"Vzz_1e21_V_per_m2": 3.2, "asymmetry": 0.24}, "C5": {"Vzz_1e21_V_per_m2": 3.97, "asymmetry": 0.2}, "C6": {"Vzz_1e21_V_per_m2": 3.88, "asymmetry": 0.12}, "H1": {"Vzz_1e21_V_per_m2": 2.59, "asymmetry": 0.05, "isotope": "2H", "quadrupole_coupling_size_MHz": 0.179, "highest_NQR_line_MHz": 0.136}, "H2": {"Vzz_1e21_V_per_m2": 2.53, "asymmetry": 0.08, "isotope": "2H", "quadrupole_coupling_size_MHz": 0.175, "highest_NQR_line_MHz": 0.134}, "H3": {"Vzz_1e21_V_per_m2": 2.92, "asymmetry": 0.2, "isotope": "2H", "quadrupole_coupling_size_MHz": 0.202, "highest_NQR_line_MHz": 0.161}, "H4": {"Vzz_1e21_V_per_m2": 3.15, "asymmetry": 0.19, "isotope": "2H", "quadrupole_coupling_size_MHz": 0.218, "highest_NQR_line_MHz": 0.174}, "H5": {"Vzz_1e21_V_per_m2": 2.69, "asymmetry": 0.09, "isotope": "2H", "quadrupole_coupling_size_MHz": 0.186, "highest_NQR_line_MHz": 0.144}, "H6": {"Vzz_1e21_V_per_m2": 2.63, "asymmetry": 0.07, "isotope": "2H", "quadrupole_coupling_size_MHz": 0.182, "highest_NQR_line_MHz": 0.14}, "H7": {"Vzz_1e21_V_per_m2": 2.62, "asymmetry": 0.09, "isotope": "2H", "quadrupole_coupling_size_MHz": 0.181, "highest_NQR_line_MHz": 0.14}, "H8": {"Vzz_1e21_V_per_m2": 2.57, "asymmetry": 0.1, "isotope": "2H", "quadrupole_coupling_size_MHz": 0.177, "highest_NQR_line_MHz": 0.138}, "H9": {"Vzz_1e21_V_per_m2": 3.92, "asymmetry": 0.15, "isotope": "2H", "quadrupole_coupling_size_MHz": 0.271, "highest_NQR_line_MHz": 0.214}, "H10": {"Vzz_1e21_V_per_m2": 2.52, "asymmetry": 0.05, "isotope": "2H", "quadrupole_coupling_size_MHz": 0.174, "highest_NQR_line_MHz": 0.133}, "H11": {"Vzz_1e21_V_per_m2": 3.12, "asymmetry": 0.18, "isotope": "2H", "quadrupole_coupling_size_MHz": 0.215, "highest_NQR_line_MHz": 0.171}, "H12": {"Vzz_1e21_V_per_m2": 3.17, "asymmetry": 0.16, "isotope": "2H", "quadrupole_coupling_size_MHz": 0.219, "highest_NQR_line_MHz": 0.173}, "H13": {"Vzz_1e21_V_per_m2": 2.68, "asymmetry": 0.07, "isotope": "2H", "quadrupole_coupling_size_MHz": 0.185, "highest_NQR_line_MHz": 0.142}, "O1": {"Vzz_1e21_V_per_m2": -16.2, "asymmetry": 0.92, "Vzz_axis": "at 89° to the line to its nearest atom, an H", "isotope": "17O", "quadrupole_coupling_size_MHz": 10.0, "highest_NQR_line_MHz": 2.68}, "O2": {"Vzz_1e21_V_per_m2": -15.9, "asymmetry": 0.94, "Vzz_axis": "at 88° to the line to its nearest atom, an H", "isotope": "17O", "quadrupole_coupling_size_MHz": 9.84, "highest_NQR_line_MHz": 2.63}, "O3": {"Vzz_1e21_V_per_m2": -15.5, "asymmetry": 0.96, "Vzz_axis": "at 88° to the line to its nearest atom, an H", "isotope": "17O", "quadrupole_coupling_size_MHz": 9.57, "highest_NQR_line_MHz": 2.55}, "O4": {"Vzz_1e21_V_per_m2": 15.9, "asymmetry": 0.99, "isotope": "17O", "quadrupole_coupling_size_MHz": 9.86, "highest_NQR_line_MHz": 2.61}, "O5": {"Vzz_1e21_V_per_m2": -17.4, "asymmetry": 0.83, "Vzz_axis": "at 89° to the line to its nearest atom, an H", "isotope": "17O", "quadrupole_coupling_size_MHz": 10.8, "highest_NQR_line_MHz": 2.93}, "F": {"Vzz_1e21_V_per_m2": 27.3, "asymmetry": 0.06}}}, "ground_state": {"method": "r²SCAN+rVV10", "program": "dft", "energy_above_hull_meV_per_atom": 197, "magnetic_order": "none"}, "notes_on_the_results": {"notes": ["By Löwdin's projections, O1's p orbital along the axis of Vzz holds 1.92 electrons, and the two across it 1.50 each on average; O4's p orbital along the axis of Vzz holds 1.33 electrons, and the two across it 1.80 each on average; O5's p orbital along the axis of Vzz holds 1.93 electrons, and the two across it 1.49 each on average. These counts move charge from anions to cations, so they compare only between sites with like neighbours, and to about 0.03 electron. In our tests such counts followed large changes of a gradient, but not always those of about 10%.", "Where the asymmetry is near 1, Vzz's sign and axis say little.", "The remaining notes are on the crystal's structure and ground state.", "Its volume ends 5% smaller than in the measured structure from which it began. The calculation leaves out thermal and zero-point expansion."]}, "run_times": {"this_property": ["r²SCAN+rVV10 single point with electric field gradients (50 atoms, 112 k-points): 19 s on 16 vCPUs (AMD EPYC).", "r²SCAN+rVV10 single point (50 atoms, 112 k-points): 43 s on 16 vCPUs (Intel Xeon).", "Together these used 17 vCPU-minutes."]}}